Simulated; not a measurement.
{"formula": "CaMg(CO3)2", "space_group": "R-3", "property": "point defect", "of": {"defect": "Cl on O's site"}, "method": {"name": "r²SCAN supercell at one k-point, searched from several starting structures in PBEsol, corrected for its size, and set against HSE06's band edges", "program": "VASP 6.6.1, with our DFT code for the band edges and the permittivity, and pydefect 0.10.1 for the correction", "known_error": "Twenty donors' levels were 0.15 eV from measured ones on average, but the seven deeper than 0.1 eV were 0.4 off and the worst 1.4; formation energies were 0.5 eV off for Schottky and Frenkel pairs, nearly all in halides, and a like calculation of neutral oxygen vacancies was 0.8 eV off."}, "notes": ["Charges from +1 to −1 were calculated, in a supercell of 80 atoms whose images lie 9.6 Å apart. There, at one mean-value k-point, away from Γ, VASP relaxed nine defect structures with PBEsol, and then, with r²SCAN, the best at each charge that the defect held. A relaxation stops, often at its first step in the second functional, once it is predicted to gain under 4 meV more in the first or 8 meV in the second, and that gain is counted. One that runs out of steps may have up to 50 meV left. The size correction (after Kumagai and Oba) uses a static permittivity of 6.4 to 8.0 by axis.", "The remaining notes are on the crystal's structure and ground state.", "The gap in r²SCAN is typically 20 to 30% too narrow, by our tests."], "caution": "Some of these results are doubtful; see the notes after them.", "values": {"host_band_gap_eV": 7.21, "stable_charges": [1, 0, -1], "transition_levels": [{"charges": "+1/0", "above_valence_band_eV": 4.28, "below_conduction_band_eV": 2.93}, {"charges": "0/-1", "above_valence_band_eV": 4.58, "below_conduction_band_eV": 2.63}], "formation_energy_with_fermi_level_at_valence_band_top_eV": {"+1": -0.35, "0": 3.93, "-1": 8.51}, "formation_energy_with_fermi_level_in_mid_gap_eV": 3.26, "growth_for_these_energies": {"favours_the_defect": "most", "chemical_potentials_from_elements_at_0_K_eV": {"Cl": -1.2, "O": -2.13}, "in_equilibrium_with": ["elemental C", "Cl₂ gas at 1000 K and 1 bar", "solid MgCO₃ from the Materials Project", "solid CaCl₂ from the Materials Project"]}, "unpaired_electrons": {"+1": 0, "0": 1, "-1": 0}, "capture_of_a_carrier": {"charge_before": 0, "captures": "hole", "zero_phonon_line_eV": 4.28, "relaxation_energy_eV": 2.49, "mean_phonon_energy_meV": 76, "huang_rhys_factor": 32.6, "classical_barrier_to_nonradiative_capture_eV": 0.32, "emission_peak_if_radiative_eV": 1.79, "emission_width_at_300_K_eV": 1.08}}, "structure": {"cell": {"a": 4.81, "c": 15.937}, "sites": [["Ca", "3a", 0, 0, 0], ["Mg", "3b", 0, 0, 0.5], ["C", "6c", 0, 0, 0.2427], ["O", "18f", 0.0342, 0.2826, 0.2437]], "relaxed_in": "r²SCAN", "starting_structure": "a measured one from the Crystallography Open Database"}, "ground_state": {"method": "r²SCAN", "program": "our DFT code", "energy_above_hull_meV_per_atom": 0, "magnetic_order": "none"}, "notes_on_the_results": {"notes": ["Aligned by the mean electrostatic potential, HSE06's valence-band top lies 0.92 eV below r²SCAN's, and its conduction-band bottom 0.47 eV above r²SCAN's, whose gap is 5.83 eV with the supercell's settings. Unless it is said below, a deep level stays put while those edges move, so its depth changes by that edge's shift.", "At a charge of +1, it has 1 C at 1.79 Å, 1 Mg at 2.44 Å and 1 Ca at 2.67 Å, where O had 1 C at 1.28 Å, 1 Mg at 2.08 Å and 1 Ca at 2.38 Å, and lies 0.3 Å off the site. At a charge of 0, with one unpaired electron and 56% of the atoms' spin on one C, it has 2 C at 2.12 to 3.02 Å, 1 Mg at 2.36 Å and 2 Ca at 2.55 to 3.03 Å, where O had 1 C at 1.28 Å, 1 Mg at 2.08 Å and 1 Ca at 2.38 Å, and lies 0.4 Å off the site. At a charge of −1, it has 1 Mg at 2.31 Å, 2 Ca at 2.56 to 2.79 Å, 1 C at 2.57 Å and 2 O at 2.77 Å, where O had 1 C at 1.28 Å, 1 Mg at 2.08 Å, 2 O at 2.23 to 2.91 Å and 1 Ca at 2.38 Å, and lies 0.5 Å off the site, and one C atom has moved 1.0 Å away from the defect's site.", "At a charge of 0 the defect can capture a hole from the valence-band top, which frees 4.28 eV. The atoms then move, by 3.3 amu^½ Å in mass-weighted distance, and give 2.49 eV to phonons, so the emission peaks at 1.79 eV. Of that relaxation, 0.47 eV is the correction for the cell's size, mostly for the ions' polarisation beyond it. The motion and its forces are only those within the cell. By the forces that set off that motion, the phonons' mean energy is 76 meV, and so the Huang–Rhys factor is 33. That makes the band 1.03 eV wide at half its height in the cold, and 1.08 eV at 300 K. The two states' parabolas cross 0.32 eV up, which is the classical barrier to capture without light. Any error in HSE06's gap passes into these energies. Stiff modes rule the phonons' mean energy, so the Huang–Rhys factor is a lower bound. The hole is taken from its band's edge, though by this method it first traps itself in this crystal, by 1.05 eV, which would lower the zero-phonon line by as much. In our tests in GaN, this method's emission peaks were 0.15 to 0.9 eV too low.", "Cl₂ and O₂ are taken as no richer than at 1000 K and 1 bar, and all else is at 0 K. With the Fermi level less than 0.35 eV above the valence-band top its energy is below zero, so it would form until it had pushed the Fermi level back.", "Only the nearest neighbours are listed, so longer bonds may be left out. HSE06 often makes so wide a gap too narrow, by a few tenths of an eV or, in the widest, by over 2 eV, so levels may lie further from one edge or both than is given, and one just inside the true gap may be missed. The edges' error also passes into the formation energies of charged states, and of those with a shallow or localised carrier."]}, "run_times": {"this_property": ["Our DFT code, r²SCAN single point (10 atoms, 98 k-points): 5 s on 4 vCPUs (AMD EPYC).", "Our DFT code, HSE06 single point with band energies (10 atoms, 4×4×4 k-mesh, bands at 3 k-points): 19 s on 16 vCPUs (AMD EPYC).", "Our DFT code, r²SCAN single point with band energies (10 atoms, 196 k-points, bands at 4 k-points): 6 s on 4 vCPUs (AMD EPYC).", "Our DFT code, r²SCAN DFPT Γ-point phonons, permittivity and Born charges with their ground state (10 atoms, 98 k-points, further k-points of its own for the field's response): 12 s on 16 vCPUs (AMD EPYC).", "pydefect, finite-size charge corrections, 10 runs: 2 to 3 s each on 4 vCPUs, summing to 22 s.", "Its runs, timed or not, include those on the perfect crystal, and any on an element, but not those behind its hull of competing phases."]}}